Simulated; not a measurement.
{"series": "exchange with a surface group, as the crystal changes (reaction: PH₃(g) + CH₃* → PH₂* + CH₄(g); face: (110); cover of the other sites: none; other atom's group: H)", "what_changes": "the crystal", "about": "These values are gathered from the members' own records, and the series may have further members that aren't given here. A pair of members is compared in the methods that have both. The methods disagree on it if two put it in opposite orders, each by more than any stated margin, and it's otherwise too close to tell if one is within that margin. Signs are counted likewise. A percentage is null where the mean size is within the margin. Agreement between methods doesn't show that they're right.", "quantities": [{"quantity": "the barrier from the lowest earlier minimum on the surface to the saddle, in eV", "methods_and_checks": ["Plane-wave PAW DFT on slabs in the DFT code, with no zero-point terms. A learned potential proposed the structures, r²SCAN+rVV10 converged them, and any other method is a single point on those. This sort of step hasn't been checked against measurements. Where 17 of our saddles' energies from the gas were set against experiments, mostly for small molecules on silicon and metals, r²SCAN+rVV10 was off by 0.38 eV on average (70% of their mean size), and too low in 16. On the same structures the error was 0.30 eV (55%) in rev-vdW-DF2, 0.28 eV (51%) in RPBE. RPBE has no dispersion term, so can put a state that dispersion binds, as it does a large adsorbed molecule, far too high. The methods' agreement is therefore also counted without it."], "members": [{"member": "AlAs, at a surface Al atom", "r²SCAN+rVV10": 1.07, "HSE06-D3(BJ)": 1.11, "rev-vdW-DF2": 1.06, "RPBE": 1.16, "ωB97M-V": 1.31}, {"member": "AlSb, at a surface Al atom", "note": "Its own record lists a doubt. It counts from the gas bound at another site. In its lowest product the fragment is on a neighbouring Al atom, and the group's own site is bare, so the reaction energy includes any difference between those sites.", "r²SCAN+rVV10": 1.25, "HSE06-D3(BJ)": 1.31, "rev-vdW-DF2": 1.21, "RPBE": 1.3, "ωB97M-V": 1.51}, {"member": "GaAs, at a surface Ga atom", "r²SCAN+rVV10": 1.19, "HSE06-D3(BJ)": 1.23, "rev-vdW-DF2": 1.15, "RPBE": 1.24, "ωB97M-V": 1.43}, {"member": "GaSb, at a surface Ga atom", "r²SCAN+rVV10": 1.25, "HSE06-D3(BJ)": 1.3, "rev-vdW-DF2": 1.2, "RPBE": 1.3, "ωB97M-V": 1.5}, {"member": "InAs, at a surface In atom", "r²SCAN+rVV10": 1.02, "HSE06-D3(BJ)": 1.08, "rev-vdW-DF2": 1.02, "RPBE": 1.11, "ωB97M-V": 1.29}, {"member": "InSb, at a surface In atom", "r²SCAN+rVV10": 1.09, "HSE06-D3(BJ)": 1.17, "rev-vdW-DF2": 1.07, "RPBE": 1.18, "ωB97M-V": 1.4}], "agreement": {"margin": 0.03, "all methods but RPBE": {"on_each_member's_sign": {"agree": 6, "disagree": 0}, "on_each_pair's_order": {"agree": 11, "disagree": 0, "too_close_to_tell": 4}}, "all methods": {"on_each_member's_sign": {"agree": 6, "disagree": 0}, "on_each_pair's_order": {"agree": 11, "disagree": 0, "too_close_to_tell": 4}}, "HSE06-D3(BJ) against r²SCAN+rVV10": {"on_each_member's_sign": {"agree": 6, "disagree": 0}, "on_each_pair's_order": {"agree": 12, "disagree": 0, "too_close_to_tell": 3}, "mean_difference": 0.055, "mean_absolute_difference_as_percent_of_the_mean_size": 4.8, "mean_absolute_difference_in_changes_between_members_as_percent_of_their_mean_size": 15.1}, "rev-vdW-DF2 against r²SCAN+rVV10": {"on_each_member's_sign": {"agree": 6, "disagree": 0}, "on_each_pair's_order": {"agree": 13, "disagree": 0, "too_close_to_tell": 2}, "mean_difference": -0.0267, "mean_absolute_difference_as_percent_of_the_mean_size": 2.3, "mean_absolute_difference_in_changes_between_members_as_percent_of_their_mean_size": 20.1}, "ωB97M-V against r²SCAN+rVV10": {"on_each_member's_sign": {"agree": 6, "disagree": 0}, "on_each_pair's_order": {"agree": 11, "disagree": 0, "too_close_to_tell": 4}, "mean_difference": 0.262, "mean_absolute_difference_as_percent_of_the_mean_size": 22.9, "mean_absolute_difference_in_changes_between_members_as_percent_of_their_mean_size": 25.1}, "RPBE against r²SCAN+rVV10": {"on_each_member's_sign": {"agree": 6, "disagree": 0}, "on_each_pair's_order": {"agree": 13, "disagree": 0, "too_close_to_tell": 2}, "mean_difference": 0.07, "mean_absolute_difference_as_percent_of_the_mean_size": 6.1, "mean_absolute_difference_in_changes_between_members_as_percent_of_their_mean_size": 20.1}}}, {"quantity": "the largest rise on the whole way from the reactants to the products, any desorption included, in eV", "methods_and_checks": ["Plane-wave PAW DFT on slabs in the DFT code, with no zero-point terms. A learned potential proposed the structures, r²SCAN+rVV10 converged them, and any other method is a single point on those. This sort of step hasn't been checked against measurements. Where 17 of our saddles' energies from the gas were set against experiments, mostly for small molecules on silicon and metals, r²SCAN+rVV10 was off by 0.38 eV on average (70% of their mean size), and too low in 16. On the same structures the error was 0.30 eV (55%) in rev-vdW-DF2, 0.28 eV (51%) in RPBE. RPBE has no dispersion term, so can put a state that dispersion binds, as it does a large adsorbed molecule, far too high. The methods' agreement is therefore also counted without it."], "members": [{"member": "AlAs, at a surface Al atom", "r²SCAN+rVV10": 1.07, "HSE06-D3(BJ)": 1.11, "rev-vdW-DF2": 1.06, "RPBE": 1.16, "ωB97M-V": 1.31}, {"member": "AlSb, at a surface Al atom", "note": "Its own record lists a doubt. It counts from the gas bound at another site. In its lowest product the fragment is on a neighbouring Al atom, and the group's own site is bare, so the reaction energy includes any difference between those sites.", "r²SCAN+rVV10": 1.25, "HSE06-D3(BJ)": 1.31, "rev-vdW-DF2": 1.21, "RPBE": 1.3, "ωB97M-V": 1.51}, {"member": "GaAs, at a surface Ga atom", "r²SCAN+rVV10": 1.19, "HSE06-D3(BJ)": 1.23, "rev-vdW-DF2": 1.15, "RPBE": 1.24, "ωB97M-V": 1.43}, {"member": "GaSb, at a surface Ga atom", "r²SCAN+rVV10": 1.25, "HSE06-D3(BJ)": 1.3, "rev-vdW-DF2": 1.2, "RPBE": 1.3, "ωB97M-V": 1.5}, {"member": "InAs, at a surface In atom", "r²SCAN+rVV10": 1.02, "HSE06-D3(BJ)": 1.08, "rev-vdW-DF2": 1.02, "RPBE": 1.11, "ωB97M-V": 1.29}, {"member": "InSb, at a surface In atom", "r²SCAN+rVV10": 1.09, "HSE06-D3(BJ)": 1.17, "rev-vdW-DF2": 1.07, "RPBE": 1.18, "ωB97M-V": 1.4}], "agreement": {"margin": 0.03, "all methods but RPBE": {"on_each_member's_sign": {"agree": 6, "disagree": 0}, "on_each_pair's_order": {"agree": 11, "disagree": 0, "too_close_to_tell": 4}}, "all methods": {"on_each_member's_sign": {"agree": 6, "disagree": 0}, "on_each_pair's_order": {"agree": 11, "disagree": 0, "too_close_to_tell": 4}}, "HSE06-D3(BJ) against r²SCAN+rVV10": {"on_each_member's_sign": {"agree": 6, "disagree": 0}, "on_each_pair's_order": {"agree": 12, "disagree": 0, "too_close_to_tell": 3}, "mean_difference": 0.055, "mean_absolute_difference_as_percent_of_the_mean_size": 4.8, "mean_absolute_difference_in_changes_between_members_as_percent_of_their_mean_size": 15.1}, "rev-vdW-DF2 against r²SCAN+rVV10": {"on_each_member's_sign": {"agree": 6, "disagree": 0}, "on_each_pair's_order": {"agree": 13, "disagree": 0, "too_close_to_tell": 2}, "mean_difference": -0.0267, "mean_absolute_difference_as_percent_of_the_mean_size": 2.3, "mean_absolute_difference_in_changes_between_members_as_percent_of_their_mean_size": 20.1}, "ωB97M-V against r²SCAN+rVV10": {"on_each_member's_sign": {"agree": 6, "disagree": 0}, "on_each_pair's_order": {"agree": 11, "disagree": 0, "too_close_to_tell": 4}, "mean_difference": 0.262, "mean_absolute_difference_as_percent_of_the_mean_size": 22.9, "mean_absolute_difference_in_changes_between_members_as_percent_of_their_mean_size": 25.1}, "RPBE against r²SCAN+rVV10": {"on_each_member's_sign": {"agree": 6, "disagree": 0}, "on_each_pair's_order": {"agree": 13, "disagree": 0, "too_close_to_tell": 2}, "mean_difference": 0.07, "mean_absolute_difference_as_percent_of_the_mean_size": 6.1, "mean_absolute_difference_in_changes_between_members_as_percent_of_their_mean_size": 20.1}}}, {"quantity": "the saddle's energy from the gas, in eV", "methods_and_checks": ["Plane-wave PAW DFT on slabs in the DFT code, with no zero-point terms. A learned potential proposed the structures, r²SCAN+rVV10 converged them, and any other method is a single point on those. This sort of step hasn't been checked against measurements. Where 17 of our saddles' energies from the gas were set against experiments, mostly for small molecules on silicon and metals, r²SCAN+rVV10 was off by 0.38 eV on average (70% of their mean size), and too low in 16. On the same structures the error was 0.30 eV (55%) in rev-vdW-DF2, 0.28 eV (51%) in RPBE. RPBE has no dispersion term, so can put a state that dispersion binds, as it does a large adsorbed molecule, far too high. The methods' agreement is therefore also counted without it."], "members": [{"member": "AlAs, at a surface Al atom", "r²SCAN+rVV10": -0.05, "HSE06-D3(BJ)": -0.17, "rev-vdW-DF2": 0.1, "RPBE": 0.68, "ωB97M-V": 0.23}, {"member": "AlSb, at a surface Al atom", "note": "Its own record lists a doubt. In its lowest product the fragment is on a neighbouring Al atom, and the group's own site is bare, so the reaction energy includes any difference between those sites.", "r²SCAN+rVV10": 0.18, "HSE06-D3(BJ)": 0.06, "rev-vdW-DF2": 0.29, "RPBE": 0.83, "ωB97M-V": 0.45}, {"member": "GaAs, at a surface Ga atom", "r²SCAN+rVV10": 0.29, "HSE06-D3(BJ)": 0.18, "rev-vdW-DF2": 0.43, "RPBE": 1.03, "ωB97M-V": 0.56}, {"member": "GaSb, at a surface Ga atom", "r²SCAN+rVV10": 0.39, "HSE06-D3(BJ)": 0.27, "rev-vdW-DF2": 0.52, "RPBE": 1.1, "ωB97M-V": 0.65}, {"member": "InAs, at a surface In atom", "r²SCAN+rVV10": 0.26, "HSE06-D3(BJ)": 0.19, "rev-vdW-DF2": 0.41, "RPBE": 0.98, "ωB97M-V": 0.52}, {"member": "InSb, at a surface In atom", "r²SCAN+rVV10": 0.41, "HSE06-D3(BJ)": 0.34, "rev-vdW-DF2": 0.51, "RPBE": 1.05, "ωB97M-V": 0.7}], "agreement": {"margin": 0.03, "all methods but RPBE": {"on_each_member's_sign": {"agree": 5, "disagree": 1}, "on_each_pair's_order": {"agree": 13, "disagree": 0, "too_close_to_tell": 2}}, "all methods": {"on_each_member's_sign": {"agree": 5, "disagree": 1}, "on_each_pair's_order": {"agree": 12, "disagree": 1, "too_close_to_tell": 2}}, "HSE06-D3(BJ) against r²SCAN+rVV10": {"on_each_member's_sign": {"agree": 6, "disagree": 0}, "on_each_pair's_order": {"agree": 13, "disagree": 0, "too_close_to_tell": 2}, "mean_difference": -0.102, "mean_absolute_difference_as_percent_of_the_mean_size": 38.6, "mean_absolute_difference_in_changes_between_members_as_percent_of_their_mean_size": 13.9}, "rev-vdW-DF2 against r²SCAN+rVV10": {"on_each_member's_sign": {"agree": 5, "disagree": 1}, "on_each_pair's_order": {"agree": 13, "disagree": 0, "too_close_to_tell": 2}, "mean_difference": 0.13, "mean_absolute_difference_as_percent_of_the_mean_size": 49.4, "mean_absolute_difference_in_changes_between_members_as_percent_of_their_mean_size": 12.8}, "ωB97M-V against r²SCAN+rVV10": {"on_each_member's_sign": {"agree": 5, "disagree": 1}, "on_each_pair's_order": {"agree": 13, "disagree": 0, "too_close_to_tell": 2}, "mean_difference": 0.272, "mean_absolute_difference_as_percent_of_the_mean_size": 103.2, "mean_absolute_difference_in_changes_between_members_as_percent_of_their_mean_size": 7.1}, "RPBE against r²SCAN+rVV10": {"on_each_member's_sign": {"agree": 5, "disagree": 1}, "on_each_pair's_order": {"agree": 12, "disagree": 0, "too_close_to_tell": 3}, "mean_difference": 0.698, "mean_absolute_difference_as_percent_of_the_mean_size": 265.2, "mean_absolute_difference_in_changes_between_members_as_percent_of_their_mean_size": 25.3}}}, {"quantity": "the adsorption energy, in eV", "methods_and_checks": ["Plane-wave PAW DFT on slabs in the DFT code, with no zero-point terms. A learned potential proposed the structures, r²SCAN+rVV10 converged them, and any other method is a single point on those. This sort of step hasn't been checked against measurements. Where 17 of our saddles' energies from the gas were set against experiments, mostly for small molecules on silicon and metals, r²SCAN+rVV10 was off by 0.38 eV on average (70% of their mean size), and too low in 16. On the same structures the error was 0.30 eV (55%) in rev-vdW-DF2, 0.28 eV (51%) in RPBE. RPBE has no dispersion term, so can put a state that dispersion binds, as it does a large adsorbed molecule, far too high. The methods' agreement is therefore also counted without it."], "members": [{"member": "AlAs, at a surface Al atom", "r²SCAN+rVV10": -1.12, "HSE06-D3(BJ)": -1.28, "rev-vdW-DF2": -0.97, "RPBE": -0.48, "ωB97M-V": -1.08}, {"member": "AlSb, at a surface Al atom", "note": "Its own record lists a doubt. In its lowest product the fragment is on a neighbouring Al atom, and the group's own site is bare, so the reaction energy includes any difference between those sites.", "r²SCAN+rVV10": -1.08, "HSE06-D3(BJ)": -1.25, "rev-vdW-DF2": -0.92, "RPBE": -0.47, "ωB97M-V": -1.06}, {"member": "GaAs, at a surface Ga atom", "r²SCAN+rVV10": -0.9, "HSE06-D3(BJ)": -1.05, "rev-vdW-DF2": -0.72, "RPBE": -0.21, "ωB97M-V": -0.87}, {"member": "GaSb, at a surface Ga atom", "r²SCAN+rVV10": -0.86, "HSE06-D3(BJ)": -1.03, "rev-vdW-DF2": -0.68, "RPBE": -0.2, "ωB97M-V": -0.86}, {"member": "InAs, at a surface In atom", "r²SCAN+rVV10": -0.76, "HSE06-D3(BJ)": -0.9, "rev-vdW-DF2": -0.61, "RPBE": -0.14, "ωB97M-V": -0.77}, {"member": "InSb, at a surface In atom", "r²SCAN+rVV10": -0.69, "HSE06-D3(BJ)": -0.83, "rev-vdW-DF2": -0.56, "RPBE": -0.12, "ωB97M-V": -0.7}], "agreement": {"margin": 0.03, "all methods but RPBE": {"on_each_member's_sign": {"agree": 6, "disagree": 0}, "on_each_pair's_order": {"agree": 13, "disagree": 0, "too_close_to_tell": 2}}, "all methods": {"on_each_member's_sign": {"agree": 6, "disagree": 0}, "on_each_pair's_order": {"agree": 12, "disagree": 0, "too_close_to_tell": 3}}, "HSE06-D3(BJ) against r²SCAN+rVV10": {"on_each_member's_sign": {"agree": 6, "disagree": 0}, "on_each_pair's_order": {"agree": 13, "disagree": 0, "too_close_to_tell": 2}, "mean_difference": -0.155, "mean_absolute_difference_as_percent_of_the_mean_size": 17.2, "mean_absolute_difference_in_changes_between_members_as_percent_of_their_mean_size": 7.9}, "rev-vdW-DF2 against r²SCAN+rVV10": {"on_each_member's_sign": {"agree": 6, "disagree": 0}, "on_each_pair's_order": {"agree": 15, "disagree": 0}, "mean_difference": 0.158, "mean_absolute_difference_as_percent_of_the_mean_size": 17.6, "mean_absolute_difference_in_changes_between_members_as_percent_of_their_mean_size": 11.1}, "ωB97M-V against r²SCAN+rVV10": {"on_each_member's_sign": {"agree": 6, "disagree": 0}, "on_each_pair's_order": {"agree": 13, "disagree": 0, "too_close_to_tell": 2}, "mean_difference": 0.0117, "mean_absolute_difference_as_percent_of_the_mean_size": 2.0, "mean_absolute_difference_in_changes_between_members_as_percent_of_their_mean_size": 12.4}, "RPBE against r²SCAN+rVV10": {"on_each_member's_sign": {"agree": 6, "disagree": 0}, "on_each_pair's_order": {"agree": 12, "disagree": 0, "too_close_to_tell": 3}, "mean_difference": 0.632, "mean_absolute_difference_as_percent_of_the_mean_size": 70.1, "mean_absolute_difference_in_changes_between_members_as_percent_of_their_mean_size": 24.4}}}, {"quantity": "the reaction energy, in eV", "methods_and_checks": ["Plane-wave PAW DFT on slabs in the DFT code, with no zero-point terms. A learned potential proposed the structures, r²SCAN+rVV10 converged them, and any other method is a single point on those. This sort of step hasn't been checked against measurements. Where 17 of our saddles' energies from the gas were set against experiments, mostly for small molecules on silicon and metals, r²SCAN+rVV10 was off by 0.38 eV on average (70% of their mean size), and too low in 16. On the same structures the error was 0.30 eV (55%) in rev-vdW-DF2, 0.28 eV (51%) in RPBE. RPBE has no dispersion term, so can put a state that dispersion binds, as it does a large adsorbed molecule, far too high. The methods' agreement is therefore also counted without it."], "members": [{"member": "AlAs, at a surface Al atom", "r²SCAN+rVV10": -0.6, "HSE06-D3(BJ)": -0.71, "rev-vdW-DF2": -0.59, "RPBE": -0.57, "ωB97M-V": -0.55}, {"member": "AlSb, at a surface Al atom", "note": "Its own record lists a doubt. In its lowest product the fragment is on a neighbouring Al atom, and the group's own site is bare, so the reaction energy includes any difference between those sites.", "r²SCAN+rVV10": -0.64, "HSE06-D3(BJ)": -0.74, "rev-vdW-DF2": -0.63, "RPBE": -0.6, "ωB97M-V": -0.57}, {"member": "GaAs, at a surface Ga atom", "r²SCAN+rVV10": -0.71, "HSE06-D3(BJ)": -0.79, "rev-vdW-DF2": -0.71, "RPBE": -0.67, "ωB97M-V": -0.66}, {"member": "GaSb, at a surface Ga atom", "r²SCAN+rVV10": -0.75, "HSE06-D3(BJ)": -0.84, "rev-vdW-DF2": -0.74, "RPBE": -0.69, "ωB97M-V": -0.69}, {"member": "InAs, at a surface In atom", "r²SCAN+rVV10": -0.91, "HSE06-D3(BJ)": -0.99, "rev-vdW-DF2": -0.88, "RPBE": -0.82, "ωB97M-V": -0.85}, {"member": "InSb, at a surface In atom", "r²SCAN+rVV10": -0.93, "HSE06-D3(BJ)": -1.0, "rev-vdW-DF2": -0.9, "RPBE": -0.85, "ωB97M-V": -0.87}], "agreement": {"margin": 0.03, "all methods but RPBE": {"on_each_member's_sign": {"agree": 6, "disagree": 0}, "on_each_pair's_order": {"agree": 12, "disagree": 0, "too_close_to_tell": 3}}, "all methods": {"on_each_member's_sign": {"agree": 6, "disagree": 0}, "on_each_pair's_order": {"agree": 12, "disagree": 0, "too_close_to_tell": 3}}, "HSE06-D3(BJ) against r²SCAN+rVV10": {"on_each_member's_sign": {"agree": 6, "disagree": 0}, "on_each_pair's_order": {"agree": 13, "disagree": 0, "too_close_to_tell": 2}, "mean_difference": -0.0883, "mean_absolute_difference_as_percent_of_the_mean_size": 11.7, "mean_absolute_difference_in_changes_between_members_as_percent_of_their_mean_size": 10.8}, "rev-vdW-DF2 against r²SCAN+rVV10": {"on_each_member's_sign": {"agree": 6, "disagree": 0}, "on_each_pair's_order": {"agree": 13, "disagree": 0, "too_close_to_tell": 2}, "mean_difference": 0.015, "mean_absolute_difference_as_percent_of_the_mean_size": 2.0, "mean_absolute_difference_in_changes_between_members_as_percent_of_their_mean_size": 8.4}, "ωB97M-V against r²SCAN+rVV10": {"on_each_member's_sign": {"agree": 6, "disagree": 0}, "on_each_pair's_order": {"agree": 12, "disagree": 0, "too_close_to_tell": 3}, "mean_difference": 0.0583, "mean_absolute_difference_as_percent_of_the_mean_size": 7.7, "mean_absolute_difference_in_changes_between_members_as_percent_of_their_mean_size": 5.2}, "RPBE against r²SCAN+rVV10": {"on_each_member's_sign": {"agree": 6, "disagree": 0}, "on_each_pair's_order": {"agree": 12, "disagree": 0, "too_close_to_tell": 3}, "mean_difference": 0.0567, "mean_absolute_difference_as_percent_of_the_mean_size": 7.5, "mean_absolute_difference_in_changes_between_members_as_percent_of_their_mean_size": 17.6}}}]}